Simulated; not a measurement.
{"step": "CH3CO* → CH3C* + O*", "face": "Ir(100)", "about": "Part of a network of reactions for the thermal atomic layer deposition of Ir on itself. The slab was cut from the crystal at rev-vdW-DF2's lattice (a = 3.859 Å), and is 7.7 Å thick, with its lowest 60% of atoms held. In rev-vdW-DF2 its surface energy is 22% above that of the lowest face that was tried, (111). In rev-vdW-DF2's tests of this slab with Cl, CO and an adatom, a finer k-mesh than the energies' moved an energy of adsorption by up to 0.009 eV (0.5%), a wider cell (where the site was the same) by 0.02 eV (0.9%), and more held layers by 0.06 eV (3.3%), where the percentages are of those energies' mean size. This face is as it was cut. A real clean Ir(100) takes on a denser, nearly hexagonal top layer, which many adsorbates undo, and which wasn't calculated.", "method": "Plane-wave PAW DFT in our DFT code. rev-vdW-DF2 made the structures and vibrations, from starts that learned potentials proposed, and r²SCAN+rVV10, optB88-vdW and RPBE are single points on those structures. optB88-vdW is close kin to rev-vdW-DF2, so their agreement shows little, and RPBE has no dispersion, so it binds large fragments too weakly. A star marks what is adsorbed. Each fragment is alone in its cell on a clean face, where a film that grows is crowded and rough. Energies are electronic, with no zero-point energy unless they say so. The slab is Ir80, with its lowest 48 atoms held, in a cell of 1.19 nm² by 25 Å, with a dipole correction. Its k-mesh is 2×2 shifted for structures and 3×3 shifted for energies, which are extrapolated from a Gaussian smearing of 0.2 eV. Each energy had a search for lower electronic states. rev-vdW-DF2's also tested for a magnet, and the other methods have spin only where it found one. Wavenumbers are with the slab held still, so by the reduced mass the stretch of a bond to one of its atoms is too low, by up to about half where that atom is much the lighter. Reactants and products are each at their lowest found, and apart, from runs that aren't among those timed here. Atoms count as bonded within 1.22 times the sum of their covalent radii plus 0.1 Å, and hollows of different stacking aren't told apart.", "search": "The learned potential PET-MAD began 18 scans and 40 guesses with the bonds half made, and refined the lowest, which it also tried at 24 other places. Another learned potential climbed from 32 copies of the lowest tops. DFT tried 1 of the lowest paths, and a lower one may exist. Moves between sites and conformers are taken to be faster than the step. One calculator jumped between all these structures, which is the likely cause of any warning on its trajectory's energy.", "known_errors": ["Against 15 barriers of small molecules on Ru, Rh, Ir and NiAl, derived from measurements (three are those of functionals that match molecular beams, one of them RPBE), the mean absolute error was 0.41 eV (46% of the mean size) in rev-vdW-DF2, 0.50 (55%) in r²SCAN+rVV10, 0.35 (39%) in optB88-vdW and 0.16 (18%) in RPBE. On average rev-vdW-DF2 put the 7 from the gas 0.56 eV (77%) too low, the 5 splittings on the surface 0.29 eV (31%) too low and the 3 recombinations 0.28 eV (22%) too high. In rev-vdW-DF2, 29 differences between them of over 0.2 eV (0.87 on average) were 58% off, and 86% had the right sign. So rev-vdW-DF2 missed our pass mark (0.2 eV and 25%, with differences under 50% off and 85% right in sign). RPBE met it. Trends between faces are barely tested. No measured case had a halogen, a precursor or a large ligand, or was on Mo or a silicide.", "A random 162 steps were searched again on PET-MAD alone, about three times as hard and from another seed. In rev-vdW-DF2 its top was over 0.1 eV lower (about 14% of a typical barrier) in 24, and that much higher in 11. Only 10 of the lower ones were converged saddles that lead to the products, and those were at most 0.5 eV lower.", "As a test of the program alone, VASP made r²SCAN+rVV10 single points on the same structures for 1099 steps of smaller fragments without spin. Its barriers differed from our DFT code's by a mean 0.004 eV (0.6% of their mean size), and by at most 0.03."], "outcome": "The top is a saddle that was converged on DFT's forces, with a negative curvature along its mode. DFT relaxations from its two sides gave the structures before and after it. Those could stop at 0.05 eV/Å, so either may be a shelf and no true minimum.", "top_above_the_reactants_eV": {"rev-vdW-DF2": 0.56, "r²SCAN+rVV10": 0.6, "optB88-vdW": 0.53, "RPBE": 0.56, "range": "0.07 eV, 12% of their mean size (0.07 eV without RPBE)"}, "reaction_energy_eV": {"rev-vdW-DF2": -0.1, "r²SCAN+rVV10": -0.14, "optB88-vdW": -0.07, "RPBE": -0.12, "range": "0.07 eV, 65% of their mean size (0.07 eV without RPBE)", "signs": "agree"}, "rates": {"about": "By transition-state theory, at kT/h over the highest in free energy of the top and the two sides, with no tunnelling, diffusion or count of equivalent paths. Where two fragments meet, a constant is per site, and is to be multiplied by both coverages. The adsorbate's atoms vibrate harmonically on a rigid slab, with imaginary modes and those under 50 cm⁻¹ raised to that, which understates the entropy of what is loosely bound.", "°C": [200, 300, 400], "forward": {"rev-vdW-DF2_zero_point_change_to_the_top_eV": -0.05, "rev-vdW-DF2_prefactor_over_the_top_at_300_°C_per_s": "8.5e+12", "log10_rate_constant_per_s": {"rev-vdW-DF2": [7.4, 8.4, 9.1], "r²SCAN+rVV10": [7.0, 8.0, 8.8], "optB88-vdW": [7.7, 8.7, 9.4], "RPBE": [7.5, 8.5, 9.2], "range": [0.7, 0.7, 0.6], "range_without_RPBE": [0.7, 0.7, 0.6]}}, "backward": {"rev-vdW-DF2_zero_point_change_to_the_top_eV": 0.01, "rev-vdW-DF2_prefactor_over_the_top_at_300_°C_per_s": "1.3e+12", "log10_rate_constant_per_s": {"rev-vdW-DF2": [5.0, 6.2, 7.1], "r²SCAN+rVV10": [4.1, 5.5, 6.5], "optB88-vdW": [5.6, 6.8, 7.6], "RPBE": [4.8, 6.1, 7.0], "range": [1.5, 1.3, 1.1], "range_without_RPBE": [1.5, 1.3, 1.1]}}}, "in_rev-vdW-DF2": {"apart": {"CH3CO*": "C to 2 Ir; O to 2 Ir", "CH3C*": "C to 4 Ir", "O*": "O to 2 Ir"}, "along_the_path": {"before": {"eV_against_the_top_on_the_structures_mesh": -0.56, "parting_C5–O6_Å": 1.41, "bonded": "C to 2 Ir; O to 2 Ir"}, "top": {"eV_against_the_top_on_the_structures_mesh": 0.0, "parting_C5–O6_Å": 1.99, "bonded": "C to 2 Ir; O to 2 Ir"}, "after": {"eV_against_the_top_on_the_structures_mesh": -0.39, "parting_C5–O6_Å": 2.9, "bonded": "C to 2 Ir; O to 2 Ir"}}, "at_the_top": {"bonds_to_the_slab_Å": {"C5–Ir(s)": [1.98, 1.98], "O6–Ir(s)": [1.99, 1.99]}, "own_bonds_Å": {"C1–H2": 1.1, "C1–H3": 1.1, "C1–H4": 1.1, "C1–C5": 1.48}, "bader_charge_e": -0.73, "bader_charges_e": {"C1": 0.06, "H2": 0.05, "H3": 0.05, "H4": 0.05, "C5": -0.17, "O6": -0.76}, "work_function_eV": {"clean": 5.81, "with_it": 5.4}, "d_band_centre_of_the_bonded_atoms_when_clean_eV": -2.02, "largest_move_of_a_slab_atom_Å": 0.12, "wavenumbers_cm-1": "419i 150 154 199 298 408 414 472 521 936 980 1130 1327 1387 1401 2929 2999 3010", "structure_Å": "C1 0.00 0.00 2.95; H2 0.00 -1.07 3.19; H3 -0.90 0.46 3.38; H4 0.90 0.46 3.38; C5 0.00 0.12 1.47; O6 0.00 2.11 1.42; Ir(s) -1.36 -0.31 0.09; Ir(s) 1.36 -0.31 0.09; Ir(s) -1.44 2.43 0.09; Ir(s) 1.45 2.43 0.09"}}, "run_times": ["a search for a fragment's poses with the learned potential PET-MAD (86 atoms): 621 s on 16 vCPUs (AMD EPYC).", "a search for a step's saddles with the learned potential PET-MAD (86 atoms): 753 s on 16 vCPUs (Intel Xeon).", "rev-vdW-DF2 search for a saddle and its ends in our DFT code, with the learned potential PET-MAD choosing the steps (86 atoms): 668 s on 16 vCPUs (Intel Xeon).", "rev-vdW-DF2 relaxation of a slab in our DFT code (80 atoms): 58 s on 16 vCPUs (Intel Xeon).", "rev-vdW-DF2 single point on a slab in our DFT code, with a search for lower electronic states, 3 runs (80 to 86 atoms): 29 to 641 s each on 16 vCPUs (AMD EPYC, Intel Xeon).", "r²SCAN+rVV10 single point on a slab in our DFT code, with a search for lower electronic states, 2 runs (80 to 86 atoms): 193 to 484 s each on 16 vCPUs (AMD EPYC, Intel Xeon).", "optB88-vdW single point on a slab in our DFT code, with a search for lower electronic states, 2 runs (80 to 86 atoms): 49 to 112 s each on 16 vCPUs (AMD EPYC, Intel Xeon).", "RPBE single point on a slab in our DFT code, with a search for lower electronic states, 2 runs (80 to 86 atoms): 52 to 56 s each on 16 vCPUs (AMD EPYC).", "searches for saddles and their ends with a learned potential, and not DFT (86 atoms): 6 s on one shared H100.", "rev-vdW-DF2 force constants of an adsorbate by finite differences in our DFT code (86 atoms): 786 s on 16 vCPUs (AMD EPYC)."]}